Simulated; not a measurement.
{"material": "amorphous Zr₀.₈Tm₀.₂O₁.₉ on GaN", "family": "amorphous insulators on GaN and silicon carbide", "design": {"channel": "GaN", "host": "Zr", "guest": "Tm", "share": 0.2, "nitrogen": 0}, "what": "one cell of amorphous Zr₀.₈Tm₀.₂O₁.₉", "formula": "Tm6Zr24O57", "method": "Quenched from the melt with the learned potential PET-MAD, which also gave the vibrations, and relaxed with its cell in r²SCAN (our DFT code). The gap with vibrations is from one snapshot, so its difference from the gap at rest is noisy. A gap is at Γ. It passes over one filled level for every 20 anions, and up to as many empty ones that are spread over fewer than ten atoms. The optical permittivity is from r²SCAN in VASP.", "check_against_measurements": {"summary": "Barriers for holes were compared with 18 photoemission values from three groups, mostly of simple oxides on GaN. A change of insulator within one group's values was 0.63 eV off, against 1.03 eV for predicting no change, but among the metal oxides alone it was hardly better than predicting no change. Barriers for electrons failed the same check (1.6 eV off, no better than no change), and oxynitrides, the interface's own dipole and the other properties are unchecked.", "properties": {"barrier for holes": {"bar": "missed, with an error in a change of 0.63 eV, where 0.5 was allowed and predicting no change gives 1.03", "least_change_taken_as_resolved": "0.65 eV"}}, "failed": {"barrier for electrons": "an error in a change of 1.63 eV, against a bar of 0.50 and 1.60 for predicting no change"}}, "known_limit": "Against 12 measured cases on GaN and SiC, ten of this method's conduction edges were within about 0.8 eV, as often high as low. MgO's was about 3 eV too low, and that of an oxide of Al and Ti 1.5 eV too high. So a change in the barrier for electrons between insulators was no better than predicting none. Where our DFT code holds a lanthanide's 4f shell in the core, it uses pslibrary's PAW files with an added f projector. That projector was set by agreement with VASP, so a repeat in VASP isn't wholly independent.", "caveats": ["The learned potential treated Tm as Lu. DFT has Tm with its 4f shell in the core, so the edges leave out any 4f levels.", "By our own rule, a cell is partly crystallised if its cations' strongest Bragg peak is over half a perfect crystal's. Glassy ones have 0.15 to 0.4 of it, and some lie between.", "The hybrid's gaps of these glasses can miss those of real films by about 2 eV either way. Silica's is 9.9 eV against a measured 8.9 (Afanas'ev and Stesmans, 2000), and MgO's barriers on GaN are 2.3 eV for holes and 0.1 for electrons, against a measured 1.2 and 2.8 (Supardan and colleagues, 2019)."], "quench_ps": 13.8, "partly_crystallised": false, "density_g_cm3": 6.016, "optical_permittivity_zz": 4.361, "gap_ev": {"r2scan": 3.99, "hse06": 5.076, "dielectric_dependent_pbe0": 5.645, "dielectric_dependent_pbe0_with_vibrations": 5.45}, "cations": {"Tm": {"anions_around": 7.0, "median_bond_angstrom": 2.269}, "Zr": {"anions_around": 6.75, "median_bond_angstrom": 2.135}}, "largest_force_left_ev_angstrom": 0.026, "structure_from_learned_potential": {"lattice_angstrom": [[10.534, 0.0, 0.0], [0.0, 10.534, 0.0], [0.0, 0.0, 10.534]], "sites_fractional": [["O", 0.0891, 0.4512, 0.7532], ["Tm", 0.7949, 0.802, 0.4566], ["O", 0.0767, 0.4294, 0.0138], ["O", 0.4014, 0.8582, 0.6417], ["Zr", 0.138, 0.3465, 0.3987], ["O", 0.6037, 0.2778, 0.1893], ["O", 0.346, 0.0046, 0.8689], ["O", 0.6042, 0.026, 0.2513], ["Zr", 0.2473, 0.8271, 0.7601], ["O", 0.3764, 0.9558, 0.3883], ["Zr", 0.4692, 0.8953, 0.9889], ["Zr", 0.73, 0.9766, 0.1059], ["O", 0.3329, 0.4503, 0.9311], ["O", 0.7666, 0.0926, 0.4999], ["Zr", 0.6794, 0.3752, 0.0511], ["Zr", 0.9931, 0.3109, 0.8667], ["O", 0.4175, 0.6526, 0.4463], ["Tm", 0.6473, 0.6795, 0.188], ["O", 0.3272, 0.4089, 0.3545], ["O", 0.8535, 0.2935, 0.0192], ["O", 0.5314, 0.1721, 0.4172], ["O", 0.6811, 0.6281, 0.3832], ["Tm", 0.6572, 0.3958, 0.6964], ["O", 0.0489, 0.725, 0.074], ["O", 0.8762, 0.3102, 0.2978], ["Zr", 0.4029, 0.6252, 0.9789], ["Zr", 0.4296, 0.1156, 0.2386], ["O", 0.6742, 0.8144, 0.0227], ["O", 0.0744, 0.161, 0.4805], ["O", 0.5972, 0.5563, 0.0053], ["O", 0.4102, 0.1362, 0.6277], ["Zr", 0.9738, 0.1937, 0.1566], ["Zr", 0.8192, 0.4977, 0.3879], ["O", 0.0247, 0.1747, 0.7322], ["Zr", 0.6988, 0.6885, 0.8662], ["O", 0.1328, 0.2668, 0.2229], ["O", 0.0913, 0.0155, 0.2105], ["Zr", 0.9702, 0.7978, 0.8969], ["O", 0.3342, 0.5563, 0.1512], ["O", 0.5139, 0.7546, 0.8525], ["O", 0.1795, 0.7958, 0.3108], ["O", 0.5834, 0.0536, 0.991], ["O", 0.8157, 0.8158, 0.7937], ["Zr", 0.4113, 0.3003, 0.489], ["O", 0.6169, 0.8398, 0.5455], ["O", 0.9152, 0.9281, 0.0435], ["O", 0.0687, 0.1718, 0.9895], ["O", 0.8662, 0.6157, 0.9474], ["Zr", 0.9831, 0.8402, 0.228], ["O", 0.7147, 0.3573, 0.4925], ["Zr", 0.4933, 0.9904, 0.5246], ["Zr", 0.1696, 0.9836, 0.4009], ["O", 0.0797, 0.7185, 0.7408], ["O", 0.2884, 0.17, 0.3762], ["O", 0.3332, 0.6315, 0.7349], ["O", 0.2344, 0.3212, 0.5772], ["O", 0.1036, 0.9289, 0.8518], ["O", 0.7766, 0.5069, 0.1744], ["Tm", 0.4373, 0.1915, 0.9037], ["Zr", 0.967, 0.5583, 0.1173], ["O", 0.7774, 0.8349, 0.247], ["O", 0.4571, 0.4139, 0.6395], ["Zr", 0.1984, 0.1419, 0.6597], ["Zr", 0.2682, 0.629, 0.3308], ["Tm", 0.9006, 0.2271, 0.5762], ["Zr", 0.0336, 0.577, 0.6133], ["O", 0.8699, 0.631, 0.541], ["Zr", 0.2417, 0.3928, 0.1125], ["O", 0.288, 0.7805, 0.9479], ["O", 0.4674, 0.7493, 0.1215], ["O", 0.9798, 0.8965, 0.4137], ["Zr", 0.2844, 0.4381, 0.7418], ["O", 0.174, 0.5666, 0.4942], ["Zr", 0.7173, 0.1857, 0.3447], ["O", 0.9336, 0.6491, 0.2885], ["O", 0.5961, 0.3199, 0.8816], ["O", 0.3613, 0.2363, 0.0894], ["O", 0.3559, 0.9847, 0.1256], ["Tm", 0.1824, 0.0071, 0.018], ["Zr", 0.4931, 0.6912, 0.6104], ["O", 0.9784, 0.4102, 0.5013], ["O", 0.8383, 0.0831, 0.2271], ["O", 0.2638, 0.2528, 0.8111], ["O", 0.1213, 0.4982, 0.2508], ["O", 0.1896, 0.9608, 0.5974], ["O", 0.8435, 0.3398, 0.7465], ["O", 0.6435, 0.5929, 0.7044]]}, "structure_after_r2scan": {"lattice_angstrom": [[10.85, 0.189, -0.004], [0.189, 10.475, 0.167], [-0.004, 0.167, 9.999]], "sites_fractional": [["O", 0.0833, 0.4577, 0.7366], ["Tm", 0.807, 0.8676, 0.4885], ["O", 0.1183, 0.4379, 0.9843], ["O", 0.3974, 0.8053, 0.6322], ["Zr", 0.1299, 0.364, 0.3997], ["O", 0.5585, 0.2666, 0.2012], ["O", 0.3568, 0.9893, 0.8623], ["O", 0.6211, 0.0208, 0.274], ["Zr", 0.2596, 0.8131, 0.7743], ["O", 0.3883, 0.9334, 0.3845], ["Zr", 0.4614, 0.8765, 0.0078], ["Zr", 0.7246, 0.981, 0.1116], ["O", 0.3794, 0.4065, 0.9312], ["O", 0.7925, 0.0815, 0.4821], ["Zr", 0.6821, 0.3578, 0.0689], ["Zr", 0.9927, 0.3243, 0.8615], ["O", 0.4227, 0.6169, 0.4295], ["Tm", 0.6678, 0.6693, 0.1891], ["O", 0.3139, 0.3981, 0.3369], ["O", 0.8808, 0.3814, 0.0402], ["O", 0.5318, 0.1572, 0.4493], ["O", 0.6702, 0.6574, 0.407], ["Tm", 0.6512, 0.3936, 0.7129], ["O", 0.0516, 0.7326, 0.0615], ["O", 0.8763, 0.2878, 0.3321], ["Zr", 0.426, 0.6014, 0.9632], ["Zr", 0.4418, 0.0961, 0.2368], ["O", 0.6781, 0.8185, 0.022], ["O", 0.0804, 0.1695, 0.4772], ["O", 0.6247, 0.5424, 0.9857], ["O", 0.3947, 0.1467, 0.6548], ["Zr", 0.9658, 0.1889, 0.1775], ["Zr", 0.807, 0.5075, 0.4035], ["O", 0.0134, 0.1765, 0.7298], ["Zr", 0.7073, 0.706, 0.8496], ["O", 0.119, 0.2787, 0.2194], ["O", 0.0794, 0.0209, 0.2078], ["Zr", 0.972, 0.8244, 0.8864], ["O", 0.3342, 0.548, 0.1313], ["O", 0.521, 0.7493, 0.8561], ["O", 0.1839, 0.7949, 0.2977], ["O", 0.5535, 0.0476, 0.0228], ["O", 0.8197, 0.8377, 0.7633], ["Zr", 0.4057, 0.2958, 0.4907], ["O", 0.6109, 0.8726, 0.5558], ["O", 0.9062, 0.9379, 0.0469], ["O", 0.0308, 0.1775, 0.9945], ["O", 0.8742, 0.6411, 0.9305], ["Zr", 0.989, 0.839, 0.2238], ["O", 0.7073, 0.3513, 0.5051], ["Zr", 0.4485, 0.9811, 0.5573], ["Zr", 0.1893, 0.9758, 0.3848], ["O", 0.0848, 0.7345, 0.7375], ["O", 0.3015, 0.153, 0.3748], ["O", 0.3152, 0.6084, 0.7808], ["O", 0.2319, 0.3227, 0.5788], ["O", 0.1176, 0.9419, 0.8539], ["O", 0.6998, 0.4657, 0.2371], ["Tm", 0.4402, 0.1876, 0.8886], ["Zr", 0.9871, 0.5513, 0.0866], ["O", 0.8013, 0.856, 0.2664], ["O", 0.4507, 0.3963, 0.6546], ["Zr", 0.1832, 0.141, 0.6607], ["Zr", 0.278, 0.6251, 0.3117], ["Tm", 0.8988, 0.2344, 0.5619], ["Zr", 0.0372, 0.601, 0.6026], ["O", 0.8768, 0.66, 0.5264], ["Zr", 0.2557, 0.3795, 0.1133], ["O", 0.3052, 0.766, 0.9638], ["O", 0.4844, 0.7205, 0.1357], ["O", 0.0027, 0.8928, 0.4214], ["Zr", 0.2746, 0.4278, 0.7575], ["O", 0.1758, 0.568, 0.4831], ["Zr", 0.6965, 0.1978, 0.35], ["O", 0.8858, 0.6161, 0.2424], ["O", 0.6143, 0.2859, 0.8952], ["O", 0.3358, 0.2008, 0.0808], ["O", 0.3408, 0.9657, 0.1406], ["Tm", 0.1983, 0.0534, 0.0074], ["Zr", 0.538, 0.6913, 0.5525], ["O", 0.9717, 0.4312, 0.498], ["O", 0.7768, 0.1683, 0.1421], ["O", 0.2308, 0.2363, 0.8347], ["O", 0.1213, 0.5135, 0.2379], ["O", 0.2259, 0.9655, 0.5899], ["O", 0.8407, 0.3492, 0.747], ["O", 0.6507, 0.5952, 0.6915]]}, "run_times": ["r²SCAN and HSE06 on the channel's crystal in our DFT code (4 atoms): 11 s on 16 vCPUs (Intel Xeon).", "melt, quench and vibrations of the glass with PET-MAD, 6 runs (87 atoms): 1,314 to 1,833 s each on 4 vCPUs (AMD EPYC).", "r²SCAN relaxation of the glass in our DFT code, 6 runs (87 atoms): 133 to 498 s each on 16 vCPUs (AMD EPYC, Intel Xeon).", "levels of the glass in our DFT code, once with HSE06 and twice with dielectric-dependent PBE0, 6 runs (87 atoms): 138 to 390 s each on 16 vCPUs (AMD EPYC, Intel Xeon).", "melt and quench of the insulator on the channel with PET-MAD, 10 runs (293 atoms): 1,322 to 3,260 s each on 16 vCPUs (AMD EPYC).", "r²SCAN relaxation of the stack in our DFT code, 10 runs (383 atoms): 284 to 742 s each on 16 vCPUs (AMD EPYC, Intel Xeon)."]}